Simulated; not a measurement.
{"formula": "Na2Pb2InBr7", "space_group": "Imm2", "property": "Bader charges", "method": {"name": "r²SCAN+rVV10, with Bader's analysis of the density", "program": "our DFT code", "known_error": "In our tests on over 100 crystals, our DFT code's and VASP's mean charges of an element differed by 0.01 e in the median, and by about 0.3 e at most, in perchlorates, where our DFT code's match a calculation with all the electrons."}, "notes": ["Sites are numbered by element in the order of the structure's list, and are given only where an element's atoms differ by 0.05 e or more.", "A Bader charge is not an oxidation state: in a salt it's usually smaller, and in an alloy it also counts how the atoms share the space.", "Our own script averages the atoms' charges, and gives any maximum of the density on a bond between two like atoms of a non-metal or metalloid to those atoms.", "The values leave out spin–orbit coupling.", "The remaining notes are on the crystal's structure and ground state.", "Without spin–orbit coupling, the gap in r²SCAN+rVV10 of a halide of Tl or Pb is typically about 10% too narrow.", "With spin–orbit coupling a gap in r²SCAN+rVV10 is usually too narrow, so it needn't be nearer the real one than the gap without."], "structure": {"cell": {"a": 5.961, "b": 23.471, "c": 5.935}, "sites": [["Na", "4d", 0, 0.2479, 0], ["Pb", "4d", 0, 0.3751, 0.4898], ["In", "2a", 0, 0, 0.312], ["Br", "2b", 0, 0.5, 0.5661], ["Br", "4d", 0, 0.1167, 0.0061], ["Br", "4d", 0, 0.2475, 0.4999], ["Br", "4d", 0, 0.3732, 0.9922]], "relaxed_in": "r²SCAN+rVV10", "starting_structure": "a calculated one from the Alexandria database"}, "values": {"mean_charges_e": {"Na": 0.88, "Pb": 1.19, "In": 0.77, "Br": -0.7}, "charges_of_unlike_sites_e": {"Br1": -0.65, "Br2": -0.67, "Br3": -0.77, "Br4": -0.68}, "mean_basin_volumes_Å3": {"Na": 9.8, "Pb": 24.5, "In": 39.2, "Br": 41.5}}, "ground_state": {"method": "r²SCAN+rVV10", "program": "our DFT code", "energy_above_hull_meV_per_atom": 73, "magnetic_order": "none"}, "notes_on_the_results": {"notes": ["The basins leave out 4% of the cell, where the density is under 0.001 electrons per bohr³."]}, "run_times": {"this_property": ["Our DFT code, r²SCAN+rVV10 single point with Bader charges (12 atoms, 100 k-points): 97 s on 4 vCPUs (Intel Xeon)."]}}